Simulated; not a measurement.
{"formula": "V5W6Mo", "space_group": "Immm", "property": "Bader charges", "method": {"name": "r²SCAN, with Bader's analysis of the density", "program": "our DFT code", "known_error": "In our tests on over 100 crystals, our DFT code's and VASP's mean charges of an element differed by 0.01 e in the median, and by about 0.3 e at most, in perchlorates, where our DFT code's match a calculation with all the electrons."}, "notes": ["Sites are numbered by element in the order of the structure's list, and are given only where an element's atoms differ by 0.05 e or more.", "A Bader charge is not an oxidation state: in a salt it's usually smaller, and in an alloy it also counts how the atoms share the space.", "Our own script averages the atoms' charges, and gives any maximum of the density on a bond between two like atoms of a non-metal or metalloid to those atoms.", "Electrons between the atoms, as in an electride, count as an atom's unless the density has a maximum there.", "The values leave out spin–orbit coupling."], "structure": {"cell": {"a": 4.359, "b": 6.167, "c": 13.067}, "sites": [["V", "2a", 0, 0, 0], ["V", "4i", 0, 0, 0.3323], ["V", "4j", 0.5, 0, 0.1668], ["W", "4h", 0, 0.2529, 0.5], ["W", "8l", 0, 0.2485, 0.1677], ["Mo", "2d", 0.5, 0, 0.5]], "relaxed_in": "r²SCAN", "starting_structure": "a calculated one from the Alexandria database"}, "values": {"mean_charges_e": {"V": 0.76, "W": -0.61, "Mo": -0.09}, "charges_of_unlike_sites_e": {"W1": -0.56, "W2": -0.64}, "mean_basin_volumes_Å3": {"V": 10.1, "W": 18.3, "Mo": 15.0}}, "ground_state": {"method": "r²SCAN", "program": "our DFT code", "energy_above_hull_meV_per_atom": 12, "magnetic_order": "none"}, "run_times": {"this_property": ["Our DFT code, r²SCAN single point with Bader charges (12 atoms, 480 k-points): 51 s on 4 vCPUs (AMD EPYC)."]}}